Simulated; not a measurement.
{"material": "amorphous SiO₂/largely crystalline HfO₂ with an oxide layer of 50% Dy and 50% Ta", "family": "dipole layers between amorphous silica and largely crystalline hafnia", "design": {"dopant": "Ta", "codopant": "Dy", "share": 50}, "added_cations_1e14_per_cm2": {"Dy": 3.63, "Ta": 3.63}, "method": "Learned potentials made this structure. NEP89 quenched the two films, and PET-MAD relaxed them, and then, with every mass set to 25 u, melted the middle of the stack at 5000 K, held it at 3200 K for 4.5 ps, cooled it to 1400 K in 9 ps and then to 100 K, and relaxed it. r²SCAN in our DFT code at 500 eV (PAW, Γ point, dipole correction) then relaxed it for up to 12 steps, towards 0.12 eV/Å. Atoms tagged 0 stayed where the potentials put them, and those tagged 2 moved as one body. The undoped stacks' and crystalline oxides' values were calculated beforehand in our DFT code, with the same PAW files. A threshold shift is the vacuum step of a blank, which is the same stack with a layer of HfO₂, less this stack's. The learned potential is poor for open 4f shells, so it melted Y in place of Dy, and only the DFT relaxation tells the two apart. There Dy is trivalent, with its 4f electrons held in the core, so their levels are left out of the gap.", "check_against_measurements": "This method missed its check: for six elements, differences between mean shifts were 0.32 V off, where 0.25 was allowed and predicting no change gives 0.44. That supports a large change's direction, and not its size. The other quantities are unchecked. Measured with Dy alone, in other stacks: about −0.25 V from a 1 nm cap, of which an unknown share reached the interface (Van Elshocht et al., Journal of Vacuum Science and Technology B 27, 209, 2009).", "limits": "There is no silicon channel, gate metal or fixed charge, and the layer was put at the interface by hand. The potentials have no explicit long-range electrostatics. PET-MAD's energies favour large dipoles more than r²SCAN's do, so it probably exaggerates differences between layers. The slab's free faces can set its gap. The melt's height is fixed by an assumed volume for each oxide, which the added thickness mostly repeats.", "note": "This is one small glass. Its step scatters from glass to glass by 0.6 to 1.2 V, depending on the layer, so only the mean of many is a prediction. A state's shares are as our DFT code divides it among the atoms, and another division would give other shares.", "caution": "Some of these results are doubtful; see the notes after them.", "zero_of_the_shifts": "The blank only adds HfO₂ to HfO₂, which should shift nothing, yet its vacuum step lies 0.26 ± 0.05 V from that of the stack with no layer, for an unknown cause. So the zero of these shifts is unsure by about that much, and those from the blank were mostly more negative than the measured ones. This layer's mean shift is negative from the blank and positive from the stack with no layer, so the calculation doesn't show which way it moves a threshold.", "threshold_shift_of_all_cells_V": {"mean": -0.116, "standard_error": 0.074, "cells": 128, "mean_from_the_stack_with_no_layer": 0.149}, "r2SCAN": {"vacuum_step_hafnia_less_silica_eV": -1.343, "slab_gap_eV": 4.254, "highest_filled_state_shares": {"O": 0.94, "Si": 0.0, "Hf": 0.01, "Dy": 0.0, "Ta": 0.04}, "lowest_empty_state_shares": {"O": 0.4, "Si": 0.0, "Hf": 0.58, "Dy": 0.0, "Ta": 0.02}, "threshold_shift_V": 0.609, "largest_force_left_eV_per_angstrom": 0.102, "dopants": {"Dy": {"effective_coordination_number": 5.6, "oxygen_bond_angstrom": 2.266, "share_of_its_oxygens_on_Si": 0.17, "share_of_its_oxygens_on_Hf": 0.7}, "Ta": {"effective_coordination_number": 4.5, "oxygen_bond_angstrom": 1.912, "share_of_its_oxygens_on_Si": 0.12, "share_of_its_oxygens_on_Hf": 0.53}}, "Si_O_Si_bridges": 46, "oxygens_on_one_Si": 4, "O_O_bonds": 0}, "structure_from_the_learned_potentials": {"cell_angstrom": [10.5, 10.5, 30.0], "elements": "O O Si O O O O O O O Si O O O Si Si O O Si Si O O Si Si O O Si O Si Si O Si Si Si Si Si O Si Si O Si O Si O O O O O Si O O O O O O Si O O O O O O O Si O O Si O O O O O O Hf Hf Hf O O O Hf O O O O O Hf O O O Hf Hf Hf O O O Hf O O O O O Hf O O O O O O O Hf O O O O Hf O Hf O O Hf Hf O O O Hf O O O O O Hf O Hf Hf Hf Hf O Hf O O O Hf O Hf Dy O O O O O Dy Dy O O O O O Dy O O Ta O Ta O O Ta Ta O", "tags": "101000101101001011110110100000111000111111111010111100001000001000010111221122212111221111121222212112122121221211111212211122222221111211122221111111111111111111111111", "positions_angstrom": [[8.47, 8.812, 10.246], [10.096, 2.97, 6.32], [1.191, 9.647, 11.532], [10.276, 7.886, 8.443], [8.275, 9.634, 7.8], [0.673, 5.413, 7.562], [8.334, 4.833, 10.632], [6.567, 9.819, 5.655], [1.209, 6.327, 10.036], [10.46, 8.654, 11.94], [7.968, 6.648, 6.669], [6.837, 3.767, 14.163], [10.433, 0.871, 7.865], [6.603, 4.826, 8.661], [6.385, 7.379, 12.218], [10.237, 1.318, 6.31], [4.016, 3.902, 16.888], [9.683, 2.129, 13.242], [8.531, 1.621, 12.162], [2.413, 5.484, 10.753], [8.426, 7.992, 5.813], [3.232, 2.32, 11.31], [6.078, 3.282, 12.817], [3.906, 7.888, 8.219], [3.569, 6.573, 11.055], [9.047, 0.356, 5.686], [1.273, 0.52, 8.696], [5.052, 3.951, 6.84], [8.095, 9.594, 6.187], [8.754, 8.41, 8.752], [5.965, 4.1, 11.39], [3.846, 8.158, 11.141], [3.046, 2.76, 9.769], [2.573, 0.771, 6.156], [4.541, 2.48, 7.29], [5.128, 10.182, 6.32], [2.593, 8.918, 11.807], [0.656, 1.448, 13.642], [8.891, 9.022, 11.778], [7.839, 8.091, 12.579], [6.786, 5.049, 10.303], [6.973, 1.954, 12.479], [3.043, 3.215, 12.632], [2.846, 4.359, 9.685], [2.48, 4.728, 12.249], [2.347, 10.496, 7.591], [4.504, 3.142, 13.338], [4.578, 6.407, 8.07], [9.508, 3.739, 10.358], [0.17, 4.155, 11.372], [6.44, 6.551, 10.83], [8.935, 2.244, 10.736], [7.896, 7.128, 8.238], [5.435, 1.147, 7.002], [3.135, 2.264, 6.494], [9.962, 4.317, 7.282], [8.636, 0.031, 12.185], [4.354, 2.448, 8.897], [2.32, 7.533, 7.98], [6.473, 6.124, 6.312], [8.878, 5.3, 6.559], [1.109, 0.936, 5.475], [4.079, 8.651, 9.629], [0.96, 6.769, 8.456], [9.624, 3.639, 8.729], [4.681, 8.892, 7.206], [5.628, 5.337, 7.463], [1.765, 1.963, 9.241], [3.78, 10.468, 5.396], [4.516, 5.553, 19.066], [1.782, 2.703, 13.555], [1.057, 10.036, 9.954], [5.709, 5.67, 22.593], [6.964, 2.168, 24.174], [8.403, 3.937, 19.191], [5.986, 2.119, 20.566], [8.432, 5.672, 22.78], [5.71, 2.169, 22.592], [5.672, 0.419, 24.549], [0.589, 5.648, 20.489], [5.67, 7.425, 24.549], [2.123, 9.369, 18.866], [3.775, 7.027, 16.731], [9.778, 3.902, 20.945], [0.417, 3.921, 24.541], [9.548, 7.42, 23.068], [6.836, 0.704, 16.434], [7.289, 5.658, 18.956], [1.961, 5.358, 14.941], [3.325, 0.446, 19.097], [8.624, 0.47, 19.182], [6.966, 9.167, 24.174], [4.763, 9.205, 18.818], [3.184, 2.171, 22.789], [5.712, 9.166, 22.591], [9.546, 3.92, 23.066], [0.418, 0.42, 24.542], [6.271, 6.659, 13.648], [8.434, 9.17, 22.781], [4.518, 3.869, 20.965], [7.09, 5.947, 16.052], [4.296, 7.423, 23.079], [7.85, 3.598, 17.175], [8.113, 7.419, 24.598], [2.858, 3.921, 24.601], [4.609, 7.473, 20.921], [5.67, 3.923, 24.55], [4.674, 2.278, 18.992], [8.111, 3.92, 24.593], [1.709, 9.169, 24.174], [7.141, 0.351, 20.763], [0.416, 7.42, 24.542], [9.802, 5.572, 18.946], [7.266, 2.044, 18.944], [5.902, 5.718, 20.483], [1.833, 3.972, 20.501], [0.724, 2.199, 20.454], [0.46, 5.664, 22.585], [4.363, 0.496, 17.149], [1.71, 5.668, 24.173], [6.965, 5.67, 24.174], [9.778, 7.339, 20.921], [4.541, 0.416, 20.841], [0.927, 8.375, 16.467], [9.547, 0.421, 23.068], [3.182, 9.173, 22.789], [2.858, 0.421, 24.604], [3.182, 5.672, 22.787], [0.457, 2.168, 22.587], [8.113, 0.419, 24.596], [4.298, 0.421, 23.08], [9.84, 0.459, 20.838], [8.596, 7.254, 19.133], [0.773, 9.17, 20.405], [5.968, 9.188, 20.494], [4.298, 3.923, 23.077], [2.05, 2.121, 18.592], [3.382, 3.882, 19.171], [7.04, 3.894, 20.702], [0.459, 9.166, 22.587], [8.43, 2.17, 22.78], [1.711, 2.17, 24.173], [2.856, 7.421, 24.602], [8.208, 4.424, 15.417], [5.818, 2.496, 17.079], [7.116, 7.542, 20.527], [1.853, 0.523, 20.661], [2.046, 5.308, 18.148], [9.555, 0.397, 17.265], [9.793, 9.065, 18.993], [0.371, 4.752, 13.609], [3.342, 7.478, 18.902], [9.034, 5.984, 14.324], [1.095, 0.46, 12.449], [9.855, 2.322, 18.93], [10.117, 3.689, 15.45], [7.199, 9.494, 18.566], [0.33, 2.124, 16.85], [5.176, 8.442, 12.013], [8.946, 8.818, 14.904], [5.888, 9.798, 17.095], [0.694, 0.888, 15.115], [9.824, 9.056, 16.578], [6.224, 8.553, 15.75], [8.666, 7.616, 17.112], [7.604, 7.342, 14.96], [2.958, 5.44, 16.483], [1.738, 7.3, 20.395]]}, "structure_after_r2SCAN": {"cell_angstrom": [10.5, 10.5, 30.0], "elements": "O O Si O O O O O O O Si O O O Si Si O O Si Si O O Si Si O O Si O Si Si O Si Si Si Si Si O Si Si O Si O Si O O O O O Si O O O O O O Si O O O O O O O Si O O Si O O O O O O Hf Hf Hf O O O Hf O O O O O Hf O O O Hf Hf Hf O O O Hf O O O O O Hf O O O O O O O Hf O O O O Hf O Hf O O Hf Hf O O O Hf O O O O O Hf O Hf Hf Hf Hf O Hf O O O Hf O Hf Dy O O O O O Dy Dy O O O O O Dy O O Ta O Ta O O Ta Ta O", "tags": "101000101101001011110110100000111000111111111010111100001000001000010111221122212111221111121222212112122121221211111212211122222221111211122221111111111111111111111111", "positions_angstrom": [[8.449, 8.817, 10.236], [10.096, 2.97, 6.32], [1.153, 9.653, 11.514], [10.276, 7.886, 8.443], [8.275, 9.634, 7.8], [0.673, 5.413, 7.562], [8.321, 4.868, 10.629], [6.567, 9.819, 5.655], [1.199, 6.324, 10.034], [10.422, 8.663, 11.926], [7.968, 6.648, 6.669], [6.727, 3.773, 14.132], [10.433, 0.871, 7.865], [6.603, 4.826, 8.661], [6.332, 7.385, 12.177], [10.237, 1.318, 6.31], [3.907, 4.023, 16.646], [9.586, 2.137, 13.189], [8.426, 1.624, 12.126], [2.431, 5.496, 10.711], [8.426, 7.992, 5.813], [3.211, 2.321, 11.278], [5.993, 3.281, 12.779], [3.906, 7.888, 8.219], [3.559, 6.6, 11.04], [9.047, 0.356, 5.686], [1.273, 0.52, 8.696], [5.052, 3.951, 6.84], [8.095, 9.594, 6.187], [8.754, 8.41, 8.752], [5.935, 4.112, 11.364], [3.816, 8.19, 11.133], [3.033, 2.771, 9.743], [2.573, 0.771, 6.156], [4.541, 2.48, 7.29], [5.128, 10.182, 6.32], [2.559, 8.94, 11.804], [0.568, 1.478, 13.565], [8.854, 9.035, 11.768], [7.787, 8.097, 12.543], [6.77, 5.063, 10.294], [6.868, 1.938, 12.466], [2.975, 3.214, 12.591], [2.856, 4.374, 9.639], [2.458, 4.724, 12.18], [2.347, 10.496, 7.591], [4.43, 3.139, 13.31], [4.578, 6.407, 8.07], [9.451, 3.728, 10.344], [0.14, 4.091, 11.332], [6.405, 6.57, 10.784], [8.794, 2.267, 10.701], [7.896, 7.128, 8.238], [5.435, 1.147, 7.002], [3.135, 2.264, 6.494], [9.962, 4.317, 7.282], [8.564, 0.041, 12.146], [4.354, 2.448, 8.897], [2.32, 7.533, 7.98], [6.473, 6.124, 6.312], [8.878, 5.3, 6.559], [1.109, 0.936, 5.475], [4.057, 8.673, 9.619], [0.96, 6.769, 8.456], [9.624, 3.639, 8.729], [4.681, 8.892, 7.206], [5.628, 5.337, 7.463], [1.754, 1.971, 9.221], [3.78, 10.468, 5.396], [4.355, 5.666, 18.82], [1.696, 2.727, 13.495], [1.046, 10.022, 9.934], [5.473, 5.768, 22.336], [6.728, 2.266, 23.917], [8.218, 4.038, 18.977], [5.777, 2.22, 20.313], [8.196, 5.77, 22.522], [5.474, 2.266, 22.335], [5.436, 0.517, 24.292], [0.381, 5.77, 20.242], [5.434, 7.523, 24.291], [1.951, 9.493, 18.652], [3.732, 7.204, 16.516], [9.566, 4.016, 20.701], [0.181, 4.019, 24.283], [9.312, 7.518, 22.81], [6.711, 0.769, 16.235], [7.115, 5.756, 18.722], [1.923, 5.545, 14.706], [3.156, 0.56, 18.824], [8.427, 0.564, 18.929], [6.73, 9.265, 23.917], [4.584, 9.318, 18.554], [2.948, 2.269, 22.531], [5.476, 9.263, 22.334], [9.31, 4.018, 22.809], [0.182, 0.518, 24.284], [6.229, 6.644, 13.585], [8.198, 9.267, 22.523], [4.285, 3.952, 20.705], [7.088, 6.03, 15.932], [4.06, 7.521, 22.821], [7.747, 3.646, 16.978], [7.877, 7.516, 24.34], [2.622, 4.018, 24.343], [4.389, 7.584, 20.661], [5.434, 4.02, 24.292], [4.503, 2.4, 18.718], [7.875, 4.018, 24.336], [1.473, 9.267, 23.917], [6.93, 0.438, 20.509], [0.18, 7.518, 24.284], [9.622, 5.677, 18.676], [7.077, 2.135, 18.715], [5.716, 5.835, 20.233], [1.614, 4.102, 20.197], [0.537, 2.315, 20.225], [0.224, 5.762, 22.327], [4.219, 0.608, 16.888], [1.474, 5.766, 23.916], [6.729, 5.768, 23.917], [9.542, 7.433, 20.657], [4.327, 0.521, 20.578], [0.906, 8.525, 16.327], [9.311, 0.519, 22.811], [2.946, 9.271, 22.531], [2.621, 0.519, 24.346], [2.946, 5.77, 22.53], [0.22, 2.266, 22.329], [7.877, 0.517, 24.338], [4.062, 0.519, 22.822], [9.632, 0.546, 20.588], [8.402, 7.36, 18.866], [0.587, 9.297, 20.166], [5.759, 9.284, 20.246], [4.062, 4.021, 22.82], [1.883, 2.234, 18.337], [3.206, 4.0, 18.902], [6.822, 3.993, 20.461], [0.223, 9.263, 22.329], [8.194, 2.267, 22.523], [1.475, 2.268, 23.915], [2.62, 7.518, 24.344], [8.148, 4.518, 15.267], [5.682, 2.576, 16.816], [6.908, 7.647, 20.263], [1.656, 0.652, 20.414], [1.94, 5.488, 17.854], [9.408, 0.513, 17.056], [9.642, 9.164, 18.73], [0.313, 4.84, 13.478], [3.139, 7.597, 18.656], [8.995, 6.055, 14.154], [1.024, 0.489, 12.384], [9.67, 2.416, 18.718], [10.076, 3.797, 15.301], [7.035, 9.542, 18.309], [0.204, 2.238, 16.694], [5.149, 8.476, 11.992], [8.968, 8.913, 14.684], [5.728, 9.862, 16.837], [0.608, 0.9, 15.035], [9.796, 9.201, 16.37], [6.181, 8.657, 15.489], [8.592, 7.748, 16.835], [7.611, 7.437, 14.833], [2.926, 5.609, 16.236], [1.521, 7.414, 20.149]]}, "notes_on_the_results": {"known_limit": "Where our DFT code holds a lanthanide's 4f shell in the core, it uses pslibrary's PAW files with an added f projector. That projector was set by agreement with VASP, so a repeat in VASP isn't wholly independent. "}, "run_times": ["melt and quench of 2 cells with the learned potential PET-MAD, 64 runs (168 atoms): 2,017 to 6,355 s each on 4 vCPUs (AMD EPYC, Intel Xeon).", "r²SCAN relaxation in our DFT code, 128 runs (168 atoms): 111 to 1,017 s each on 16 vCPUs (AMD EPYC, Intel Xeon).", "HSE06 single point in our DFT code, 4 runs (168 atoms): 610 to 1,222 s each on 16 vCPUs (AMD EPYC, Intel Xeon)."]}